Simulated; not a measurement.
{"formula": "Cu3VSe4", "space_group": "P-43m", "property": "point defect", "of": {"defect": "Cu vacancy"}, "method": {"name": "r²SCAN supercell at one k-point, searched from several starting structures in PBEsol, corrected for its size, and set against HSE06's band edges", "program": "VASP 6.6.1, with our DFT code for the band edges and the permittivity, and pydefect 0.10.1 for the correction", "known_error": "This sort of defect wasn't checked systematically, but donors' levels deeper than 0.1 eV were 0.4 eV from measured ones on average, and anion vacancies' 0.6 eV; formation energies were 0.5 eV off for Schottky and Frenkel pairs, nearly all in halides, and a like calculation of neutral oxygen vacancies was 0.8 eV off."}, "notes": ["Charges from +1 to −1 were calculated, in a supercell of 48 atoms whose images lie 9.7 Å apart. There, at one mean-value k-point, away from Γ, VASP relaxed five defect structures with PBEsol, and then, with r²SCAN, the best at each charge that the defect held. A relaxation stops, often at its first step in the second functional, once it is predicted to gain under 4 meV more in the first or 8 meV in the second, and that gain is counted. One that runs out of steps may have up to 50 meV left. The size correction (after Kumagai and Oba) uses a static permittivity of 8.1.", "The remaining notes are on the crystal's structure and ground state.", "r²SCAN puts Cu's and Ag's filled d levels too high, so such a compound's gap is typically 0.6 to 1.1 eV too narrow, and can close."], "caution": "Some of these results are doubtful; see the notes after them.", "structure": {"cell": {"a": 5.582}, "sites": [["Cu", "3c", 0, 0.5, 0.5], ["V", "1b", 0.5, 0.5, 0.5], ["Se", "4e", 0.2573, 0.2573, 0.2573]], "relaxed_in": "r²SCAN", "starting_structure": "a calculated one from the Materials Project"}, "values": {"host_band_gap_eV": 1.73, "stable_charges": [0, -1], "transition_levels": [{"charges": "0/-1", "above_valence_band_eV": 0.16, "below_conduction_band_eV": 1.57, "kind": "probably a shallow acceptor"}], "formation_energy_with_fermi_level_at_valence_band_top_eV": {"0": 0.82, "-1": 0.99}, "formation_energy_with_fermi_level_in_mid_gap_eV": 0.12, "growth_for_these_energies": {"favours_the_defect": "most", "chemical_potentials_from_elements_at_0_K_eV": {"Cu": -0.66}, "in_equilibrium_with": ["solid V₅Se₈ from the Materials Project", "solid V₂Se₉ from the Materials Project"]}, "opposite_growth": {"chemical_potentials_from_elements_at_0_K_eV": {"Cu": 0.0}, "in_equilibrium_with": ["elemental Cu"], "adds_to_formation_energy_eV": 0.66}, "unpaired_electrons": {"0": 1, "-1": 0}}, "ground_state": {"method": "r²SCAN", "program": "our DFT code", "energy_above_hull_meV_per_atom": 0, "magnetic_order": "none"}, "notes_on_the_results": {"notes": ["Aligned by the mean electrostatic potential, HSE06's valence-band top lies 0.46 eV below r²SCAN's, and its conduction-band bottom 0.27 eV above r²SCAN's, whose gap is 0.99 eV with the supercell's settings. Unless it is said below, a deep level stays put while those edges move, so its depth changes by that edge's shift.", "At a charge of 0 the hole has a wide orbital made of the band's own states, so that hole's energy is counted from the valence-band top, and moves with it from r²SCAN to HSE06.", "At a charge of −1, its 4 nearest Se (at first 2.39 Å away) move about 0.05 Å inwards, and its 2 nearest V (at first 2.79 Å away) move about 0.05 Å outwards. At a charge of 0, with one unpaired electron, its 4 nearest Se (at first 2.39 Å away) move about 0.1 Å inwards, and its 2 nearest V (at first 2.79 Å away) move about 0.05 Å outwards.", "The following capture's numbers are only for information, and aren't settled, since a carrier has a wide orbital, which so small a cell confines. At a charge of 0 the defect can capture an electron from the conduction-band bottom, which frees 1.57 eV. The atoms then move, by 0.5 amu^½ Å in mass-weighted distance, and give 0.03 eV to phonons, so the emission peaks at 1.54 eV. They relax too little within the cell for the phonons' energy to be told from noise, but by a classical estimate the band is 0.09 eV wide at half its height at 300 K. As it came, that energy is 21 meV, for a Huang–Rhys factor of 1.2, which is only for information. The two states' parabolas cross 23.5 eV up, which is the classical barrier to capture without light. Any error in HSE06's gap passes into these energies.", "With the Fermi level at the valence-band top, the formation energy is 0.97 eV at a charge of +1. By these runs that charge is never stable, and in a larger cell the defect may not keep it.", "With the Fermi level less than 0.74 eV below the conduction-band bottom its energy is below zero, so it would form until it had pushed the Fermi level back.", "The level (0/−1) is probably shallow, since nearly all of its depth is the correction for the cell's size."]}, "run_times": {"this_property": ["Our DFT code, r²SCAN single point (8 atoms, 54 k-points): 7 s on 4 vCPUs (AMD EPYC).", "Our DFT code, HSE06 single point with band energies (8 atoms, 5×5×5 k-mesh, bands at 4 k-points): 63 s on 16 vCPUs (AMD EPYC).", "Our DFT code, r²SCAN single point with band energies (8 atoms, 108 k-points, bands at 4 k-points): 13 s on 4 vCPUs (Intel Xeon).", "Our DFT code, r²SCAN DFPT Γ-point phonons, permittivity and Born charges with their ground state (8 atoms, 128 k-points, further k-points of its own for the field's response): 59 s on 4 vCPUs (AMD EPYC 9R45).", "pydefect, finite-size charge corrections, 7 runs: 3 s each on 4 vCPUs (AMD EPYC), summing to 21 s.", "Its runs, timed or not, include those on the perfect crystal, and any on an element, but not those behind its hull of competing phases."]}}